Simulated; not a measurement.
{"formula": "BaCu2SnS4", "space_group": "P3_121", "property": "core-level binding energy in X-ray photoemission", "of": {"line": "Sn 3d5/2"}, "method": {"name": "HSE06 without the valence electrons' spin–orbit coupling, with a core electron taken out of one atom in a supercell of 72 atoms, and the valence electrons relaxed (ΔSCF)", "program": "dft", "known_error": "In our tests without moments, this calculation in HSE06 put 15 measured lines of elements past Ti too low by 0.4 to 2.8 eV, so only differences between one element's crystals should be set against measurements."}, "notes": ["The hole leaves the supercell charged. The DFT code adds 0.20 eV for its periodic images, with the electrons' permittivity of 7.6 to 8.0 that it gives in r²SCAN.", "Counted from the valence band's top, an energy tells as much of that top as of the atom's charge, and a spectrum that is counted from the Fermi level would lie higher.", "The energies are the calculation's own, with no measured line to set their scale. In the supercell, the DFT code's search for a lower state of the electrons was off. Satellites, vibrations and surfaces are left out.", "The remaining notes are on the crystal's structure and ground state.", "r²SCAN puts Cu's and Ag's filled d levels too high, so such a compound's gap is typically 0.6 to 1.1 eV too narrow, and can close."], "structure": {"cell": {"a": 6.389, "c": 15.718}, "sites": [["Ba", "3a", 0.4261, 0, "1/3"], ["Cu", "6c", 0.0635, 0.4321, 0.4214], ["Sn", "3b", 0.2945, 0, "5/6"], ["S", "6c", 0.0601, 0.5582, 0.0469], ["S", "6c", 0.1124, 0.7653, 0.502]], "relaxed_in": "r²SCAN", "starting_structure": "a calculated one from the Materials Project"}, "values": {"binding_energy_from_the_valence_band_top_eV": 483.13, "counted_from": "the valence band's top"}, "ground_state": {"method": "r²SCAN", "program": "dft", "energy_above_hull_meV_per_atom": 0, "magnetic_order": "none"}, "notes_on_the_results": {"notes": ["The same calculation in plain r²SCAN gives 485.99 eV. Part of that difference is the core's own, and alike in all of the element's crystals."]}, "run_times": {"this_property": ["HSE06 single point (24 atoms, 24 k-points): 68 s on 16 vCPUs (AMD EPYC).", "r²SCAN DFPT permittivity and Born charges with their ground state (24 atoms, 72 k-points, further k-points of its own for the field's response): 3.0 min on 16 vCPUs (AMD EPYC).", "pydefect, image-charge correction: 2 s on 4 vCPUs (AMD EPYC).", "HSE06 ΔSCF core-level binding energy from a ground state and a spin-polarised core-hole run (72 atoms, 2×2×2 k-mesh): 94 min on 32 vCPUs (Intel Xeon).", "r²SCAN single point (24 atoms, 24 k-points): 18 s on 4 vCPUs (AMD EPYC).", "r²SCAN ΔSCF core-level binding energy from a ground state and a spin-polarised core-hole run (72 atoms, 2×2×2 k-mesh): 3.7 min on 16 vCPUs (AMD EPYC).", "Together these used 52 vCPU-hours."]}}